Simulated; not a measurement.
{"formula": "La3ScAl2O9", "space_group": "P-3m1", "property": "band gap", "method": {"name": "HSE06, without phonons or spin–orbit coupling, but for the values that name the coupling", "program": "dft", "known_error": "In our tests on crystals other than halides to which it gave 4 to 6 eV, HSE06 missed 14 measured band gaps by 0.4 eV on average, nearly always too narrow, and 28 edges of absorption by as much, either way."}, "values": {"band_gap_eV": 4.59, "gap_type": "indirect", "valence_top_at": "A", "conduction_bottom_at": "Γ", "least_direct_gap_eV": 4.78, "least_direct_gap_at": "Γ", "band_gap_with_spin_orbit_eV": 4.58}, "structure": {"cell": {"a": 5.464, "c": 6.724}, "sites": [["La", "1a", 0, 0, 0], ["La", "2d", "1/3", "2/3", 0.325], ["Sc", "1b", 0, 0, 0.5], ["Al", "2d", "1/3", "2/3", 0.8386], ["O", "3e", 0.5, 0, 0], ["O", "6i", 0.173, 0.827, 0.6782]], "relaxed_in": "r²SCAN", "starting_structure": "a calculated one from the Alexandria database"}, "ground_state": {"method": "r²SCAN", "program": "dft", "energy_above_hull_meV_per_atom": 51, "band_gap_eV": 3.78, "magnetic_order": "none"}, "notes_on_the_results": {"notes": ["The gap with spin–orbit coupling is HSE06's, less the 0.01 eV that the coupling takes from the gap in r²SCAN on this structure."]}, "run_times": {"this_property": ["HSE06 single point with band energies (15 atoms, 36 k-points, bands at 2 k-points): 12 s on 16 vCPUs (AMD EPYC).", "r²SCAN+SOC single point with band energies (15 atoms, 72 k-points, with a search for the band edges over many further k-points): 9 s on 16 vCPUs (AMD EPYC).", "Together these used 5.6 vCPU-minutes.", "Of these, the runs added for a study of the band edges with spin–orbit coupling (methods run: r²SCAN+SOC) used 2.4 vCPU-minutes.", "A calculation may also rest on runs that weren't added for it."]}}